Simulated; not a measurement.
{"formula": "Mg2Ru5B4", "space_group": "Pbam", "property": "electric field gradients and quadrupole couplings", "method": {"name": "r²SCAN", "program": "dft", "known_error": "In our tests on 74 crystals, 83 quadrupole couplings of various elements lay typically 10% from the measured ones, and within 25% four times in five, though small ones can be far off."}, "notes": ["The gradients are for atoms at rest. Vzz is the tensor's principal value of largest size. A coupling is the size of eQVzz/h, for the isotope's tabulated quadrupole moment Q (Stone, IAEA, INDC(NDS)-0833, 2021). A site's number counts its element's sites in the structure's order."], "caution": "Some of these results are doubtful; see the notes after them.", "values": {"sites": {"Mg": {"Vzz_1e21_V_per_m2": 1.43, "asymmetry": 0.67, "isotope": "25Mg", "quadrupole_coupling_size_MHz": 6.89, "highest_NQR_line_MHz": 1.92}, "Ru1": {"Vzz_1e21_V_per_m2": 9.26, "asymmetry": 0.41, "isotope": "101Ru", "quadrupole_coupling_size_MHz": 103, "highest_NQR_line_MHz": 29.9}, "Ru2": {"Vzz_1e21_V_per_m2": 6.53, "asymmetry": 0.99, "isotope": "101Ru", "quadrupole_coupling_size_MHz": 72.6, "highest_NQR_line_MHz": 19.2}, "Ru3": {"Vzz_1e21_V_per_m2": -4.5, "asymmetry": 0.12, "isotope": "101Ru", "quadrupole_coupling_size_MHz": 50.0, "highest_NQR_line_MHz": 15.0}, "B1": {"Vzz_1e21_V_per_m2": 0.26, "asymmetry": 0.17, "Vzz_axis": "at 88° to its shortest bond (to B)", "isotope": "11B", "quadrupole_coupling_size_MHz": 0.255, "highest_NQR_line_MHz": 0.128}, "B2": {"Vzz_1e21_V_per_m2": -0.18, "asymmetry": 0.89, "Vzz_axis": "at 48° to its shortest bond (to Ru)", "isotope": "11B", "quadrupole_coupling_size_MHz": 0.178, "highest_NQR_line_MHz": 0.1}}}, "structure": {"cell": {"a": 8.358, "b": 9.993, "c": 2.947}, "sites": [["Mg", "4g", 0.1472, 0.1849, 0], ["Ru", "2b", 0, 0, 0.5], ["Ru", "4h", 0.1056, 0.7376, 0.5], ["Ru", "4h", 0.1554, 0.4521, 0.5], ["B", "4g", 0.0399, 0.5892, 0], ["B", "4g", 0.148, 0.8974, 0]], "relaxed_in": "r²SCAN", "starting_structure": "a measured one from the Crystallography Open Database"}, "ground_state": {"method": "r²SCAN", "program": "dft", "energy_above_hull_meV_per_atom": 0, "magnetic_order": "none"}, "notes_on_the_results": {"notes": ["By Löwdin's projections, B1's p orbital along the axis of Vzz holds 0.87 electrons, and the two across it 0.85 each on average; B2's p orbital along the axis of Vzz holds 0.92 electrons, and the two across it 0.86 each on average. These counts move charge from anions to cations, so they compare only between sites with like neighbours, and to about 0.03 electron. In our tests an imbalance of under 0.2 electron followed the gradient poorly.", "At Mg, Ru1, Ru2 and Ru3, a coarser mesh of k-points may change the gradient by up to a quarter, or by 0.04 × 10²¹ V/m² where it is small.", "Where the asymmetry is near 1, Vzz's sign and axis say little."]}, "run_times": {"this_property": ["r²SCAN single point with electric field gradients, 2 runs (22 atoms): 14 s (390 k-points) and 21 s (780 k-points) on 16 vCPUs (AMD EPYC).", "r²SCAN single point (22 atoms, 390 k-points): 23 s on 16 vCPUs (AMD EPYC).", "Together these used 15 vCPU-minutes."]}}